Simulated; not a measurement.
{"formula": "Y3AuZn", "space_group": "Cmcm", "property": "Mössbauer parameters", "of": {"nucleus": "197Au"}, "method": {"name": "r²SCAN", "program": "dft", "known_error": "Those of linear gold(I) were 11 to 38% too small, and those of square-planar gold(III) up to 1.9 mm/s off, most of all where the measured one is near zero. These runs use the DFT code's usual PAW data, as the ground state did."}, "notes": ["The hyperfine field rests on the calculated magnetic order, leaves out its orbital and dipolar parts, which can be as large, and isn't given as a value. It has hardly been tested at this nucleus, and may be several times off.", "Spin–orbit coupling is left out, which can move the gradients at and beside Au. In our tests it moved some heavy elements' by next to nothing, and Bi's in Bi₂Se₃ by over half.", "The gradients are those of the magnetic state, whose order, uneven filling of the orbitals or slight distortion can give a site a gradient or an asymmetry that the structure's symmetry forbids.", "The line was fitted to shifts from −1.47 to +2.45 mm/s, so one outside that range may be further off.", "The remaining notes are on the crystal's structure and ground state.", "r²SCAN can give a metal moments that are too large, or that the real one lacks, and can choose the wrong order."], "values": {"sites": {"Au": {"isomer_shift_mm_per_s": null, "quadrupole_splitting_mm_per_s": 0.2, "Vzz_1e21_V_per_m2": 1.8, "asymmetry": 0.54, "Vzz_axis": "at 46° to its shortest bond (to Y)", "contact_hyperfine_field_T": null}}}, "structure": {"cell": {"a": 5.051, "b": 19.541, "c": 5.075}, "sites": [["Y", "4c", 0, 0.0667, 0.25], ["Y", "4c", 0, 0.2486, 0.25], ["Y", "4c", 0, 0.43, 0.25], ["Au", "4c", 0, 0.6601, 0.25], ["Zn", "4c", 0, 0.8442, 0.25]], "relaxed_in": "r²SCAN", "starting_structure": "a calculated one from the Alexandria database"}, "ground_state": {"method": "r²SCAN", "program": "dft", "energy_above_hull_meV_per_atom": 67, "magnetic_order": "antiferromagnetic"}, "notes_on_the_results": {"notes": ["The parameters are for atoms at rest. Velocities are for the γ ray of 77.3 keV. The splitting has the sign of eQVzz, for the ground level's tabulated quadrupole moment Q of +547 mb (Stone, IAEA, INDC(NDS)-0833, 2021).", "At Au the isomer shift comes out as +5.81 mm/s.", "At Au, a coarser mesh of k-points changes the quadrupole splitting by 0.02 mm/s.", "At Au the calculation gives a contact hyperfine field of size 2.5 T.", "By Löwdin's projections in the DFT code, Au's d orbitals hold 9.58 electrons, and dxy + dx²−y² − (dxz + dyz)/2 − dz² is 0.00, with z along the axis of Vzz. These counts move charge from anions to cations, so they compare only between sites with like neighbours, and to about 0.03 electron. A positive imbalance makes Vzz more positive, but uneven p orbitals, which aren't counted, often outweigh it.", "The isomer shift is against a source in Pt, from the density at the nucleus by a straight line that is fitted to the measured shifts of 12 sites. It misses those by nearly a fifth of their range, so the shift isn't given as a value."]}, "run_times": {"this_property": ["r²SCAN single point with electric field gradients (20 atoms, 384 k-points, spin-polarised): 4.0 min on 16 vCPUs (Intel Xeon).", "r²SCAN single point with electric field gradients on a coarser k-mesh as a check (20 atoms, 192 k-points, spin-polarised): 68 s on 16 vCPUs (Intel Xeon).", "r²SCAN single point (20 atoms, 192 k-points, spin-polarised): 3.0 min on 16 vCPUs (AMD EPYC).", "Together these used 2.2 vCPU-hours."]}}